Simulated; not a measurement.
{"formula": "Sr3Co2O5Cl2", "space_group": "Imm2", "property": "surface energy and band edges", "of": {"face": "(0 1 1)", "terminations": ["Cl, with Sr at 0.52 Å, O at 0.77 Å, Sr at 1.11 Å, O at 1.46 Å, Sr at 1.67 Å, Cl at 2.20 Å, CoO at 2.65 Å and O at 3.07 Å beneath it as cut", "CoO, with O at 0.18 Å beneath it as cut"]}, "method": {"name": "r²SCAN+U (U = 2.3 eV on Co) on a slab", "program": "dft"}, "notes": ["The cut breaks 12.1 Sr–O (2.53 to 2.78 Å), 8.1 Sr–Cl (3.01 Å), 4.0 Co–O (1.94 Å) and 2.0 Co–Cl (3.02 Å) bonds per nm², for the two new faces together.", "The slab's two sides differ, so its energy and stress are their means, and any pair of numbers is in the order of the terminations.", "With a U, the d or f electrons at a face may have several states, and no other was sought.", "The slab is bare and stoichiometric. A learned potential (PET-OMat) chose its cut.", "The remaining notes are on the crystal's structure and ground state.", "In our tests on oxides, the gap in r²SCAN with a U missed measured ones by 0.5 eV on average, and was about as often too wide as too narrow.", "r²SCAN+U can choose the wrong magnetic order, or give one to a crystal that really has none.", "With a U, an order of the d orbitals can distort a crystal far more than it really does."], "caution": "Some of these results are doubtful; see the notes after them.", "values": {"mean_surface_energy_J_per_m2": null, "ionisation_energy_eV": null, "electron_affinity_eV": null}, "structure": {"cell": {"a": 4.075, "b": 23.987, "c": 3.76}, "sites": [["Sr", "2a", 0, 0, 0], ["Sr", "4d", 0, 0.1552, 0.0044], ["Co", "4d", 0, 0.4218, 0.0071], ["O", "2b", 0, 0.5, 0.973], ["O", "4d", 0, 0.0847, 0.5039], ["O", "4d", 0, 0.4076, 0.4985], ["Cl", "4d", 0, 0.2961, 0.0031]], "relaxed_in": "r²SCAN+U (U = 2.3 eV on Co)", "starting_structure": "a measured one from the Crystallography Open Database", "slab": {"atoms": 120, "thickness_A": 18.6, "surface_cell": {"a": 8.15, "b": 12.31, "gamma": 99.5}}}, "ground_state": {"method": "r²SCAN+U", "program": "dft", "energy_above_hull_meV_per_atom": 16, "magnetic_order": "antiferromagnetic"}, "notes_on_the_results": {"notes": ["Those differ slightly, which adds to the error of any difference between the runs, and can by itself fail a check.", "As cut, the slab has an electric field inside, from a polar cut or from charge that passes between its sides, and it wasn't relaxed. Another termination of this face needn't have one. Such a field tilts a slab's levels, and makes its energy depend on its thickness. So its figures are unreliable, and none is given as a value.", "The remaining notes are on the crystal's structure and ground state.", "The crystal's relaxation began in space group I4/mmm with 12 atoms in the primitive cell, and didn't keep that symmetry."], "on_the_method": {"known_error": "None applies, since it gives no value."}}, "run_times": {"this_property": ["The learned potential PET-OMat, first guess at the structure, which DFT may not use (24 atoms): 9 s on 4 vCPUs (AMD EPYC).", "The learned potential PET-OMat, screening and relaxations of candidate slabs, 5 runs: from 86 s (at most 96 atoms, 1 face) to 6.8 min (at most 96 atoms, 11 faces) on 16 vCPUs (AMD EPYC), summing to 17 min.", "r²SCAN+U single point, with its SCF unconverged, 4 runs (spin-polarised, cell with vacuum): from 33 min to 55 min (both of those: 120 atoms, 6 k-points) on 32 vCPUs (Intel Xeon), summing to 2.7 h.", "r²SCAN+U single point, with its SCF unconverged, 2 runs (96 atoms, 8 k-points, spin-polarised, cell with vacuum): 2.5 to 6.2 h each on 16 vCPUs (Intel Xeon).", "r²SCAN+U single point, out of memory, 3 runs (spin-polarised, cell with vacuum): from 5 s (120 atoms, 6 k-points) to 8 s (96 atoms, 8 k-points) on 32 vCPUs, summing to 19 s.", "r²SCAN+U single point, 2 runs (spin-polarised, cell with vacuum): 27 min (96 atoms, 8 k-points) and 2.3 h (120 atoms, 6 k-points) on 32 vCPUs (Intel Xeon).", "r²SCAN+U single point, 12 runs (spin-polarised): from 11 s (24 atoms, 40 k-points) to 28 min (120 atoms, 6 k-points, cell with vacuum) on 16 vCPUs, summing to 75 min.", "r²SCAN+U single point (120 atoms, 35 k-points, spin-polarised, cell with vacuum): 86 min on 32 vCPUs (Intel Xeon).", "r²SCAN+U relaxation in a fixed cell, 7 runs (spin-polarised): from 55 s (24 atoms, 42 k-points, 6 steps) to 26 min (120 atoms, 6 k-points, cell with vacuum, 13 steps) on 16 vCPUs (Intel Xeon), summing to 62 min.", "r²SCAN+U single point with band energies, 3 runs (spin-polarised): from 10 s (24 atoms, 24 k-points, bands at 1 k-point) to 18 min (120 atoms, 6 k-points, bands at 17 k-points, cell with vacuum) on 16 vCPUs, summing to 29 min.", "HSE06 single point with band energies (24 atoms, 24 k-points, bands at 4 k-points, spin-polarised): 2.2 min on 16 vCPUs (Intel Xeon).", "HSE06 single point, with its SCF unconverged, 2 runs (72 atoms, 2 k-points, spin-polarised, cell with vacuum): 11 to 18 min each on 32 vCPUs (Intel Xeon).", "Together these used 424 vCPU-hours.", "These runs were for 6 cuts of its faces together."]}}